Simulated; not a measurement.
{"formula": "C4H4N2O10V4Zn", "space_group": "Cmcm", "property": "band gap", "method": {"name": "HSE06, without phonons or spin–orbit coupling", "program": "dft", "known_error": "In our tests on seven magnetic oxides of Ti or V, HSE06's gap was 0.9 to 2.2 eV wider than the measured one."}, "notes": ["The least direct gap is taken within one spin.", "HSE06's band edges were sought on its k-mesh, at points where the ground state's bands lie at or near their edges, and where its own levels pointed to a narrower gap. So a place that symmetry doesn't fix is usually taken from those bands, and is only rough.", "HSE06 can hold up moments and open a false gap in a compound that is really a metal, as many with one d electron or a mixed valence are.", "Coordinates of k are in the reciprocal axes of the conventional cell.", "The remaining notes are on the crystal's structure and ground state.", "r²SCAN+rVV10 can choose the wrong magnetic order, or give one to a crystal that really has none."], "caution": "The crystal's structure or ground state is in some doubt; see the notes after the results.", "structure": {"cell": {"a": 14.222, "b": 6.898, "c": 11.493}, "sites": [["Zn", "4c", 0, 0.1845, 0.25], ["V", "16h", 0.2111, 0.137, 0.1041], ["C", "8f", 0, 0.2152, 0.6501], ["C", "8f", 0, 0.4157, 0.6509], ["O", "8g", 0.2465, 0.6185, 0.25], ["O", "16h", 0.0996, 0.1847, 0.1192], ["O", "16h", 0.225, 0.1301, 0.5694], ["N", "4c", 0, 0.4859, 0.25], ["N", "4c", 0, 0.8829, 0.25], ["H", "8f", 0, 0.1337, 0.5696], ["H", "8f", 0, 0.5021, 0.5729]], "relaxed_in": "r²SCAN+rVV10", "starting_structure": "a measured one from the Crystallography Open Database"}, "values": {"band_gap_eV": 1.61, "gap_type": "indirect", "valence_top_at": "near k = (0, 0, 0.42)", "conduction_bottom_at": "near k = (1, 0.33, 0)", "least_direct_gap_eV": 1.67, "least_direct_gap_at": "near k = (0, 0.13, 0)", "sizes_of_the_largest_moments_within_atomic_spheres_μB": {"V": 0.44, "O": 0.2}}, "ground_state": {"method": "r²SCAN+rVV10", "program": "dft", "energy_above_hull_meV_per_atom": 130, "band_gap_eV": 0.78, "magnetic_order": "ferromagnetic", "kind_of_order_is_decided_in_this_method": false}, "notes_on_the_results": {"notes": ["Both edges belong to the majority spin.", "The remaining notes are on the crystal's structure and ground state.", "The magnetic order is undecided, since the lowest states are too close to rank with confidence."]}, "run_times": {"this_property": ["HSE06 single point with band energies (50 atoms, 18 k-points, bands at 7 k-points, spin-polarised): 77 s on 32 vCPUs (AMD EPYC)."]}}